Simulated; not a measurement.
{"formula": "PbOsO3", "space_group": "Fd-3m", "property": "Mössbauer parameters", "of": {"nucleus": "189Os"}, "method": {"name": "r²SCAN", "program": "dft", "known_error": "These runs use the DFT code's usual PAW data, as the ground state did."}, "notes": ["The parameters are for atoms at rest. Velocities are for the γ ray of 36.2 keV. The coupling is eQVzz, for the ground level's tabulated quadrupole moment Q of +860 mb (Stone, IAEA, INDC(NDS)-0833, 2021).", "The hyperfine field rests on the calculated magnetic order, leaves out its orbital and dipolar parts, which can be as large, and isn't given as a value. It has hardly been tested at this nucleus, and may be several times off.", "The isomer shift is against a source of ¹⁸⁹Ir, from the density at the nucleus by a straight line that is fitted to the measured shifts of 5 sites. So few sites, none of them in an alloy, make the known error itself unsure, and three of them are complex ions, which we calculated in salts of our own choice. We haven't compared this nucleus's calculated couplings with measured ones.", "Spin–orbit coupling is left out, which can move the gradients at and beside Pb and Os. In our tests it moved some heavy elements' by next to nothing, and Bi's in Bi₂Se₃ by over half.", "The gradients are those of the magnetic state, whose order, uneven filling of the orbitals or slight distortion can give a site a gradient or an asymmetry that the structure's symmetry forbids.", "The gradient at Os depends on how its open d shell is filled, which spin–orbit coupling, left out here, can change. In our tests on four salts of Fe with nearly degenerate d orbitals, the splittings were mostly 1.6 to 3 times too large.", "The remaining notes are on the crystal's structure and ground state.", "Without a U, r²SCAN can turn an insulating oxide or halide with moments into a metal.", "The magnetic orders were compared without spin–orbit coupling, which is strong on Os, and can change which is lowest.", "r²SCAN can give a metal moments that are too large, or that the real one lacks, and can choose the wrong order."], "caution": "The crystal's structure or ground state is in some doubt; see the notes after the results.", "values": {"sites": {"Os": {"isomer_shift_mm_per_s": 0.61, "quadrupole_coupling_mm_per_s": -7.61, "Vzz_1e21_V_per_m2": -10.7, "asymmetry": 0.62, "Vzz_axis": "along ⟨111⟩", "contact_hyperfine_field_T": null}}}, "structure": {"origin_choice": 2, "cell": {"a": 10.342}, "sites": [["Pb", "16c", 0, 0, 0], ["Os", "16d", 0.5, 0.5, 0.5], ["O", "48f", 0.4308, 0.125, 0.125]], "relaxed_in": "r²SCAN", "starting_structure": "a calculated one from the Materials Project"}, "ground_state": {"method": "r²SCAN", "program": "dft", "energy_above_hull_meV_per_atom": 71, "magnetic_order": "antiferromagnetic"}, "notes_on_the_results": {"notes": ["At Os the calculation gives a contact hyperfine field of size 64.4 T.", "By Löwdin's projections in the DFT code, Os's d orbitals hold 5.90 electrons, and dxy + dx²−y² − (dxz + dyz)/2 − dz² is −0.19, with z along the axis of Vzz. These counts move charge from anions to cations, so they compare only between sites with like neighbours, and to about 0.03 electron. A positive imbalance makes Vzz more positive, but uneven p orbitals, which aren't counted, often outweigh it.", "The remaining notes are on the crystal's structure and ground state.", "In its magnetic order, a distortion shifts atoms by up to 0.06 Å, which is averaged out in the structure that is given."]}, "run_times": {"this_property": ["r²SCAN single point with electric field gradients (40 atoms, 245 k-points, spin-polarised): 53 s on 16 vCPUs (Intel Xeon).", "r²SCAN single point with electric field gradients on a coarser k-mesh as a check (40 atoms, 96 k-points, spin-polarised): 2.1 min on 4 vCPUs (Intel Xeon).", "r²SCAN single point (40 atoms, 245 k-points, spin-polarised): 3.1 min on 16 vCPUs (AMD EPYC).", "Together these used 72 vCPU-minutes."]}}